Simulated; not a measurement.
{"formula": "BaTaF7", "space_group": "P2_1/c", "property": "orbital make-up of the electronic states", "method": {"name": "r²SCAN, with Löwdin's projections of the states", "program": "our DFT code", "known_error": "In our tests on 61 crystals, our DFT code and VASP agreed within 0.05 eV on a centre and 1 point on a share nine times in ten, but another choice of orbitals often changes a share by 10 to 60% of itself, and typically moves a centre by 0.1 eV, or by 0.3 for an early metal's d and 0.7 for a metal's p."}, "notes": ["Our DFT code projects the states on free atoms' orbitals, made orthogonal by Löwdin's method, and our own script averages over energy, so counts and shares are approximate.", "A shell's centre is the mean energy of the middle 80% of its filled states, over all its element's atoms, and its marks are the means around their 10% and 90% points. Its count includes its share of the bonds, so a formally empty shell has one too.", "What a shell has below the lowest energy that is counted, as in the 2s bands of N, O and F, is left out, so its count can be short.", "Energies are from the valence-band top, and states are counted down to −12 eV, or −17 for Ba 5p. A shell may have gaps between its marks, so its centre is a mean and needn't be a level. Weight in a distant band can pull a mark far out, and the centre too.", "The shares of the highest filled and the lowest empty state are means over any states that are degenerate with them. Those within 0.3 eV can differ, since a flatter band nearby can outweigh that state.", "The rest of the states lies in shells that aren't named, such as most elements' outer s, or in no orbital, as between the atoms. Most metals' empty p shells aren't projected on, so their neighbours' counts and shares take in part of that weight.", "The empty d shell of Ba is projected on for the shares, and not for the counts.", "The d shell of Ba is wide enough to take in part of the neighbours' states, so its weight in the filled states can be too high.", "These states are calculated without spin–orbit coupling, which would split Ba 5p and Ta 5d.", "The remaining notes are on the crystal's structure and ground state.", "The gap of a halide in r²SCAN is typically 25 to 35% too narrow, by our tests.", "With spin–orbit coupling a gap in r²SCAN is usually too narrow, so it needn't be nearer the real one than the gap without."], "caution": "The crystal's structure or ground state is in some doubt; see the notes after the results.", "values": {"filled_shells": {"Ba 5p": {"electrons_per_atom": 5.9, "centre_eV": -8.76, "lower_mark_eV": -8.9, "upper_mark_eV": -7.3}, "Ta 5d": {"electrons_per_atom": 2.0, "centre_eV": -4.38, "lower_mark_eV": -5.0, "upper_mark_eV": -3.9}, "F 2p": {"electrons_per_atom": 5.6, "centre_eV": -2.66, "lower_mark_eV": -4.6, "upper_mark_eV": -0.8}}, "shares_within_0.3_eV_of_the_valence_band_top_percent": {"F 2p": 94, "Ba 5d": 1, "the rest": 5}, "shares_within_0.3_eV_of_the_conduction_band_bottom_percent": {"Ta 5d": 73, "F 2p": 22, "Ba 5d": 1, "the rest": 4}, "shares_of_the_highest_filled_state_percent": {"F 2p": 93, "Ba 5d": 2, "the rest": 6}, "shares_of_the_lowest_empty_state_percent": {"Ta 5d": 73, "F 2p": 20, "Ba 5d": 2, "the rest": 5}}, "structure": {"cell": {"a": 4.891, "b": 9.844, "c": 12.999, "beta": 104.97}, "sites": [["Ba", "4e", 0.2462, 0.172, 0.4924], ["Ta", "4e", 0.354, 0.5106, 0.6815], ["F", "4e", 0.08, 0.6521, 0.667], ["F", "4e", 0.0847, 0.0938, 0.079], ["F", "4e", 0.2225, 0.0733, 0.2923], ["F", "4e", 0.2517, 0.5899, 0.0047], ["F", "4e", 0.3963, 0.6342, 0.325], ["F", "4e", 0.3725, 0.1002, 0.7076], ["F", "4e", 0.4921, 0.6076, 0.5781]], "relaxed_in": "r²SCAN", "starting_structure": "a calculated one from the Alexandria database"}, "ground_state": {"method": "r²SCAN", "program": "our DFT code", "energy_above_hull_meV_per_atom": 63, "magnetic_order": "none"}, "notes_on_the_results": {"notes": ["The highest energy at which Ba 5p holds most of the states is −8.35 eV, and the next band begins 3.25 eV above that.", "The remaining notes are on the crystal's structure and ground state.", "The crystal's relaxation moved far from the starting structure.", "The crystal lies 63 meV per atom above another structure of this formula, one from the Materials Project in space group Pa-3.", "The ground state's band edges weren't searched for again with spin–orbit coupling, so its gap with that may be too wide."]}, "run_times": {"this_property": ["Our DFT code, r²SCAN single point with density of states, 2 runs (36 atoms, 45 k-points, 360-point k-mesh for the density of states): 63 s to 3.4 min each on 16 vCPUs.", "Of these, the runs added for the analysis of the shells (methods run: r²SCAN) used 54 vCPU-minutes.", "Of these, the runs added for the analysis of the band edges (methods run: r²SCAN) used 17 vCPU-minutes.", "A calculation may also rest on runs that weren't added for it."]}}